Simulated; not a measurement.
{"formula": "La3CoWO6S3", "space_group": "P6_3/m", "property": "point defect", "of": {"defect": "F on O's site"}, "method": {"name": "DD-RSH-CAM supercell at one k-point, with the atoms held where r²SCAN left them after a search in PBEsol, and corrected for its size", "program": "VASP 6.6.1, with our DFT code for the band gap and the permittivities, and pydefect 0.10.1 for the correction", "known_error": "Seventeen donors' levels were 0.19 eV from measured ones on average, but the six deeper than 0.1 eV were 0.4 off and the worst 1.7."}, "notes": ["Charges from +1 to −1 were calculated, in a supercell of 84 atoms whose images lie 10.9 Å apart. There, at one mean-value k-point, away from Γ, VASP relaxed nine defect structures with PBEsol, and then, with r²SCAN, the best at each charge that the defect held. A relaxation stops, often at its first step in the second functional, once it is predicted to gain under 4 meV more in the first or 8 meV in the second, and that gain is counted. One that runs out of steps may have up to 50 meV left. The size correction (after Kumagai and Oba) uses a static permittivity of 22 to 25 by axis.", "The host's Co may turn high-spin beside a defect, which wasn't sought, so lower states may have been missed.", "The remaining notes are on the crystal's structure and ground state.", "The gap in r²SCAN is typically 20 to 30% too narrow, by our tests."], "caution": "Some of these results are doubtful; see the notes after them.", "values": {"stable_charges": null, "transition_levels": null}, "structure": {"cell": {"a": 9.385, "c": 5.539}, "sites": [["La", "6h", 0.4055, 0.09, 0.25], ["Co", "2b", 0, 0, 0], ["W", "2c", "1/3", "2/3", 0.25], ["O", "12i", 0.1626, 0.5265, 0.0259], ["S", "6h", 0.0441, 0.8318, 0.25]], "relaxed_in": "r²SCAN", "starting_structure": "a calculated one from the Alexandria database"}, "ground_state": {"method": "r²SCAN", "program": "our DFT code", "energy_above_hull_meV_per_atom": 0, "magnetic_order": "none"}, "notes_on_the_results": {"notes": ["VASP then ran DD-RSH-CAM on two of the defect's structures and on the perfect cell, with the atoms held. Those are the states that were stable in r²SCAN or might become so, and the hybrid hasn't tested any other charge. The valence-band top is the perfect cell's highest level, moved by r²SCAN's step from its k-point to the true top, and the gap of 2.7 eV is DD-RSH-CAM's by our DFT code. These values leave out spin–orbit coupling, which hardly changes the ground state's gap. DD-RSH-CAM's share of exact exchange falls from 100% at short range to 15% at long range, which is the inverse of the crystal's electronic permittivity, and is half way between at 0.3 Å. Where a band edge is made of d levels whose shell isn't full, DD-RSH-CAM's gap can be far too wide: by 1 to 3 eV in the monoxides from MnO to NiO (Liu et al., 2020, J. Phys.: Condens. Matter 32, 015502). In our tests it is 0.7 eV too wide in TiO₂, whose shell is empty, and in LiCoO₂, whose cobalt has no moment, it is 6.5 eV where HSE06 gives 4.2.", "Its levels in DD-RSH-CAM aren't settled, since not every run finished soundly.", "Counting from the valence-band top, the study from r²SCAN's energies, in HSE06's gap of 2.0 eV, has (+1/0) at 1.54 eV. That puts (+1/0) 0.44 eV below HSE06's conduction-band bottom. That study's energy at a charge of 0 isn't plain r²SCAN's, whose self-interaction tends to spread a carrier. The trapped electron's energy is taken from its orbital, as calculated in the same structure without that carrier. Not all of that study's levels are settled.", "These further numbers aren't settled. DD-RSH-CAM has only a state at a charge of +1, and so no level."]}, "run_times": {"this_property": ["Our DFT code, r²SCAN DFPT permittivity and Born charges with their ground state (28 atoms, 96 k-points, further k-points of its own for the field's response): 40 s on 16 vCPUs (Intel Xeon).", "Our DFT code, RPA@r²SCAN dielectric matrix at one q-point with its ground state (28 atoms, 2 k-points, 1,763 empty bands, 150 eV screening cutoff): 68 s on 16 vCPUs (Intel Xeon).", "Our DFT code, DD-RSH-CAM single point (28 atoms, 45 k-points): 4.7 min on 16 vCPUs (Intel Xeon).", "Our DFT code, DD-RSH-CAM's screened stand-in single point with band energies (28 atoms, 45 k-points, bands at 3 k-points): 7.2 min on 16 vCPUs (Intel Xeon).", "Our DFT code, HSE06 single point with band energies (28 atoms, 45 k-points, bands at 3 k-points): 6.4 min on 16 vCPUs (AMD EPYC).", "Our DFT code, r²SCAN single point with band energies (28 atoms, 54 k-points, bands at 4 k-points): 25 s on 4 vCPUs (AMD EPYC).", "Our DFT code, r²SCAN DFPT Γ-point phonons, permittivity and Born charges with their ground state (28 atoms, 96 k-points, further k-points of its own for the field's response): 2.5 min on 16 vCPUs (AMD EPYC).", "pydefect, finite-size charge corrections, 17 runs: 2 to 4 s each on 4 vCPUs, summing to 43 s.", "Its runs, timed or not, include those on the perfect crystal, and the semilocal search for the defect's structures."]}}